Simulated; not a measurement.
{"formula": "CuP4S3Br", "space_group": "Cmce", "property": "spin–orbit splittings at the band edges", "method": {"name": "r²SCAN with spin–orbit coupling", "program": "dft", "known_error": "In our tests on 11 semiconductors with no atom heavier than tellurium, r²SCAN's split-off energies were typically 5% under the measured ones (in Carrier and Wei, arXiv:cond-mat/0403409), while its gaps are usually too narrow, and its spin splittings have had only one test against measurement (Sakano et al., arXiv:1205.3005)."}, "notes": ["The bands, and so the gap, were made self-consistent with spin–orbit coupling, with no atom moved.", "The crystal has an inversion, which with time reversal keeps every level twofold, so no band's spins are split.", "Coordinates of k are in the reciprocal axes of the conventional cell.", "The remaining notes are on the crystal's structure and ground state.", "r²SCAN binds monovalent Cu in halides too weakly against divalent Cu and the metal, by 0.3 to 0.5 eV for each Cu atom in our tests against measurement. So it makes the real CuCl, CuBr and CuI unstable, and halides with less Cu too stable.", "r²SCAN+rVV10 puts Cu's and Ag's filled d levels too high, so such a compound's gap is typically 0.6 to 1.1 eV too narrow, and can close."], "values": {"r²SCAN_gap_without_the_coupling_eV": 1.78, "r²SCAN_gap_with_the_coupling_eV": 1.77, "valence_top_at": "Γ", "conduction_bottom_at": "zone-boundary point k = (0, 1, 0)", "valence_spin_splitting_meV": 0, "valence_spin_splitting_coefficient_α_eV_Å": 0, "conduction_spin_splitting_meV": 0, "conduction_spin_splitting_coefficient_α_eV_Å": 0}, "structure": {"cell": {"a": 7.532, "b": 21.944, "c": 10.105}, "sites": [["Cu", "8d", 0.1894, 0, 0], ["P", "8f", 0, 0.1202, 0.28], ["P", "8f", 0, 0.2172, 0.5328], ["P", "16g", 0.1476, 0.082, 0.4573], ["S", "8f", 0, 0.2138, 0.3234], ["S", "16g", 0.2149, 0.1577, 0.5717], ["Br", "8f", 0, 0.0298, 0.8131]], "relaxed_in": "r²SCAN+rVV10", "starting_structure": "a calculated one from the Materials Project"}, "ground_state": {"method": "r²SCAN+rVV10", "program": "dft", "energy_above_hull_meV_per_atom": 2, "magnetic_order": "none"}, "notes_on_the_results": {"notes": ["Without the coupling, neither edge is a threefold level that lies clear of the other bands, so no split-off energy is given."]}, "run_times": {"this_property": ["r²SCAN single point, 2 runs (36 atoms): 11 s (3×3×3 k-mesh) and 16 s (48 k-points) on 16 vCPUs (AMD EPYC).", "r²SCAN single point with band energies, 2 runs (36 atoms, 3×3×3 k-mesh): 13 s (bands at 10 k-points) and 18 s (bands at 36 k-points) on 16 vCPUs (AMD EPYC).", "r²SCAN+SOC single point with band energies (36 atoms, 3×3×3 k-mesh, with a search for the band edges over many further k-points): 39 s on 16 vCPUs (AMD EPYC).", "Together these used 26 vCPU-minutes."]}}